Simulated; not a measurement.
{"formula": "Th3AlC3", "space_group": "P4/mmm", "property": "optical response and colour of a metal", "method": {"name": "r²SCAN", "program": "dft", "known_error": "In our tests on 21 metals, its reflectance near 633 nm missed the measured one by 4 percentage points in the median, but by 19 to 28 in copper, TiN and AuAl₂, and in an earlier test by 38 in VN."}, "notes": ["The spectrum is that of independent particles, without local fields or spin–orbit coupling. The free electrons' damping isn't calculated, but taken as 0.1 eV. The transitions between bands are smeared by 0.1 eV, and their lifetimes, which would smooth peaks and dips, are left out.", "A reflectance is a flat surface's at normal incidence, and the colour is that of its mirror reflection in daylight. They and ε are means over polarisations. The film is free-standing and has that mean ε, and the sunlight is AM1.5G. The sphere is far smaller than the wavelength, and a value for a range is a mean over photon energy.", "The lowest plasmon is taken as the first energy at which ε₁ rises through zero with an ε₂ under 2, or under 5 if that zero is sharp. The strongest peak of energy loss can lie far higher. Over 8 eV ε₁ often grazes zero, so the plasmon can be many eV wide, and another zero could have counted. Its energy hasn't been tested against measurement."], "values": {"unscreened_plasma_energy_of_free_electrons_eV": 3.17, "least_unscreened_plasma_energy_over_polarisations_eV": 2.95, "polarisation_of_plasmon_and_onset": "none, as they are those of the mean ε", "lowest_plasmon_eV": 15.01, "interband_onset_eV": null, "reflectance_percent": {"450 nm": 41, "550 nm": 43, "633 nm": 45, "650 nm": 46}, "permittivity_at_633_nm": {"ε1": 2.6, "ε2": 14}, "interband_ε2": {"0.5 eV": 29, "0.75 eV": 26, "1 eV": 26, "1.25 eV": 15, "1.5 eV": 15, "2 eV": 14, "3 eV": 8.9, "5 eV": 7.8}, "colour_CIELAB": {"L*": 72, "a*": 0, "b*": 2, "C*": 2}, "sunlight_absorbed_by_an_opaque_piece_percent": 53, "daylight_through_a_10_nm_film_percent": 32, "width_of_hyperbolic_range_eV": 0.0, "absorption_of_a_small_sphere_in_water_um2_per_um3": {"400 to 700 nm": 18, "700 to 1350 nm": 6.5}, "mean_interband_ε2_from_800_to_2500_nm": 22}, "structure": {"cell": {"a": 3.816, "c": 9.148}, "sites": [["Th", "1a", 0, 0, 0], ["Th", "2h", 0.5, 0.5, 0.2857], ["Al", "1b", 0, 0, 0.5], ["C", "1c", 0.5, 0.5, 0], ["C", "2g", 0, 0, 0.2763]], "relaxed_in": "r²SCAN", "starting_structure": "a calculated one from the Alexandria database"}, "ground_state": {"method": "r²SCAN", "program": "dft", "energy_above_hull_meV_per_atom": 6, "magnetic_order": "none"}, "notes_on_the_results": {"notes": ["The free electrons' plasma energy is 3.17 eV (3.3 across c and 3.0 along c). The mean ε₁ first rises through zero at 0.70 eV, but with an ε₂ of 29 that is too damped to count as a plasmon. The lowest zero that is sharp, or has little loss, is the plasmon at 15.01 eV.", "Up to 8 eV, the mean ε₂ of the transitions between bands has a local peak of 9.4 at 5.3 eV. It is already over 1 at 0.3 eV, the lowest energy that is looked at, so no onset is given. A clear window, in which it stays under 1 just above the plasmon, is looked for only where the plasmon lies under 5 eV.", "At 633 nm, by axis, ε is 4.0 + 14i across c and −0.27 + 15i along c. Depending on the polarisation, it reflects 43% across c and 49% along c, a contrast of 6 points.", "The absorption of a small sphere of it in water has no strong, clear peak between 0.5 and 5 eV, but rises to 40 μm² per μm³ by 5 eV. The sphere's plasmon needs ε₁ near −3.5 and a small ε₂.", "From 4.38 eV to 6.35 eV, ε₁ is negative for one polarisation and positive for another, and that is the widest of several such stretches. But to count as hyperbolic it has to be larger in size than ε₂ in both, and no such range is 0.05 eV wide. Within that stretch it comes nearest at 4.56 eV, where ε is 4.8 + 7.7i across c and −1.9 + 7.9i along c."]}, "run_times": {"this_property": ["r²SCAN single point with independent-particle optics (7 atoms, 432 k-points, 103 bands, k·p interpolation between the k-points): 94 s on 4 vCPUs (Intel Xeon)."]}}